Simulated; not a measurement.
{"formula": "NaTlBeCl4", "space_group": "P2_1/m", "property": "refractive index and optical absorption", "method": {"name": "r²SCAN with spin–orbit coupling, by independent particles, with the shift that would give HSE06's gap without the coupling, and without excitons, local fields or phonons", "program": "dft", "known_error": "In our tests it missed 15 measured gaps of compounds of Tl, Pb or Bi by 0.4 eV on average, mostly too low, and eight refractive indices were 4% too high."}, "notes": ["Each transition is smeared by 0.1 eV, which limits how well an onset is placed.", "In our tests on five halides of Tl or Pb, HSE06's gap with the coupling was 0.4 to 1.0 eV narrower than the measured one.", "The remaining notes are on the crystal's structure and ground state.", "Without spin–orbit coupling, the gap in r²SCAN+rVV10 of a halide of Tl or Pb is typically about 10% too narrow.", "With spin–orbit coupling a gap in r²SCAN+rVV10 is usually too narrow, so it needn't be nearer the real one than the gap without."], "values": {"refractive_index_at_long_wavelengths": 1.81, "electronic_permittivity": 3.27, "refractive_index_at_589_nm": 1.84, "refractive_index_at_589_nm_by_polarisation": {"at 8° from a": 1.82, "along b": 1.84, "nearly perpendicular to the ab plane": 1.87}, "birefringence_at_long_wavelengths": 0.051, "birefringence_at_589_nm": 0.057, "abbe_number": 32, "onset_of_direct_absorption_at_1_per_μm_eV": 5.29, "onset_above_band_gap_eV": 0.23, "onset_of_direct_absorption_at_10_per_μm_eV": 5.46, "direct_absorption_at_589_nm_per_μm": 0, "efficiency_of_an_ideal_solar_cell_0.5_μm_thick_by_direct_absorption_percent": 0.0}, "structure": {"cell": {"a": 6.234, "b": 6.651, "c": 8.513, "beta": 109.52}, "sites": [["Na", "2e", 0.2226, 0.25, 0.0484], ["Tl", "2e", 0.2766, 0.25, 0.5754], ["Be", "2e", 0.7968, 0.25, 0.187], ["Cl", "2e", 0.5958, 0.25, 0.9466], ["Cl", "2e", 0.6131, 0.25, 0.3438], ["Cl", "4f", -0.0047, 0.5062, 0.7693]], "relaxed_in": "r²SCAN+rVV10", "starting_structure": "a calculated one from the Alexandria database"}, "ground_state": {"method": "r²SCAN+rVV10", "program": "dft", "energy_above_hull_meV_per_atom": 7, "magnetic_order": "none"}, "notes_on_the_results": {"notes": ["Every transition is moved up by 0.63 eV, which without the coupling would make the least direct gap 5.82 eV, as in HSE06. The coupling narrows r²SCAN's least direct gap by 0.54 eV, to 4.66 eV, which the shift makes 5.29 eV. It narrows r²SCAN's band gap by 0.35 eV, and the same change turns the 5.41 eV in HSE06 into 5.06 eV.", "The polarisations' onsets lie close together: their spread, from where one reaches 1 per μm to where all do, is 0.05 eV.", "Up to 12 eV, the mean ε₂, smoothed by 0.1 eV, has a peak of 4.4 at 7.4 eV.", "Without the coupling, by the same functional and shift, absorption would reach 1 per μm at 5.83 eV, which is 0.42 eV above its band gap of 5.41 eV; the index at 589 nm would be 1.83; the Abbe number would be 34.8; a film's efficiency would be 0.0%."]}, "run_times": {"this_property": ["r²SCAN single point, 2 runs (14 atoms): 9 s (30 k-points) and 26 s (120 k-points) on 4 vCPUs (Intel Xeon).", "r²SCAN single point with band energies (14 atoms, 30 k-points, bands at 76 k-points): 5 s on 16 vCPUs (AMD EPYC).", "r²SCAN single point with band energies, 2 runs (14 atoms, 30 k-points): 9 s (bands at 9 k-points) and 30 s (bands at 38 k-points) on 4 vCPUs (Intel Xeon).", "HSE06 single point with band energies (14 atoms, 3×3×3 k-mesh, bands at 10 k-points): 18 s on 16 vCPUs (AMD EPYC).", "r²SCAN+SOC single point with band energies (14 atoms, 30 k-points, with a search for the band edges over many further k-points): 11 s on 16 vCPUs (AMD EPYC).", "r²SCAN+SOC single point with independent-particle optics (14 atoms, 36 k-points, 972-point k-mesh for the optics, 228 bands): 5.2 min on 16 vCPUs (AMD EPYC).", "r²SCAN single point with independent-particle optics (14 atoms, 36 k-points, 972-point k-mesh for the optics, 114 bands): 59 s on 16 vCPUs (AMD EPYC).", "r²SCAN single point with independent-particle optics (14 atoms, 60 k-points, 114 bands, k·p interpolation between the k-points): 92 s on 4 vCPUs (Intel Xeon).", "Together these used 2.0 vCPU-hours."]}}